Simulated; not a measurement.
{"formula": "CoIrSb2", "space_group": "P-3m1", "property": "magnetic moments under pressure", "method": {"name": "r²SCAN, from cells of slightly less and more volume with the shape and atoms relaxed, at 0 K", "program": "dft", "known_error": "In our tests of r²SCAN on three strongly magnetic metals, the net moment's fall with pressure was within 12% of the measured one in two of them, but three times too small in YFe₂, and in 29 crystals whose d ln m/d ln V was 1 or more, another meta-GGA found no magnetic order in half, and typically differed by a factor of two in the rest."}, "notes": ["The values leave out spin–orbit coupling.", "The remaining notes are on the crystal's structure and ground state.", "r²SCAN puts the magnetic metals Cr, Fe and Co too low in energy beside many of their compounds, so one that has been made can seem unstable, most of all where that element is among its competing phases."], "caution": "The crystal's structure or ground state is in some doubt; see the notes after the results.", "values": {"log_moment_slope_with_log_volume": 15.9, "hydrostatic_bulk_modulus_GPa": 119}, "structure": {"cell": {"a": 3.964, "c": 5.335}, "sites": [["Co", "1a", 0, 0, 0], ["Ir", "1b", 0, 0, 0.5], ["Sb", "2d", "1/3", "2/3", 0.2368]], "relaxed_in": "r²SCAN", "starting_structure": "a calculated one from the Alexandria database"}, "ground_state": {"method": "r²SCAN", "program": "dft", "energy_above_hull_meV_per_atom": 179, "magnetic_order": "antiferromagnetic"}, "notes_on_the_results": {"notes": ["With 2% less and more volume (steps of 0.02 in ln V), and the shape and atoms relaxed, in the same magnetic order, the pressure changes by +2.60 and −2.16 GPa, which is a bulk modulus of 119 GPa. Each 1% of volume changes a by 0.39% and c by 0.21%.", "The integral of the spin density's size, which is 0.25 μB per atom, changes by −34.27% when squeezed and by +29.45% when stretched, so d ln m/d ln V is 15.93.", "The remaining notes are on the crystal's structure and ground state.", "Only some starts reach its moments, and DFT often gives such a metal moments that the real one lacks, so this one's may not be real."]}, "run_times": {"this_property": ["r²SCAN relaxation in a fixed cell, 8 runs (8 atoms, 630 k-points, spin-polarised): from 19 s to 80 s (both of those: 3 steps) on 16 vCPUs, summing to 6.4 min."]}}